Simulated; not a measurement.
{"formula": "Cu2O(SeO4)", "space_group": "C2/m", "property": "magnetic ordering temperature, exchange couplings and magnons", "method": {"name": "r²SCAN+U (U = 3 eV on Cu) fit to collinear orders' energies, with a classical Monte Carlo", "program": "The DFT code and UppASD 6.0.2", "known_error": "Our tests had too few crystals with such spins to give its error."}, "notes": ["These values belong to the calculated collinear order, which may well not be the real one, and another order would have others.", "The couplings are from the energies of collinear orders, with the relaxed crystal held. 41 runs were made, in cells of up to 32 atoms. The k-meshes have 24 to 48 points. The order's distortion, which is averaged out of the structure, is left out of these runs too. It lowers the calculated order, so the model can understate that order's stability and its ordering temperature.", "Without a U, this fit gave KCuF₃ five times its measured temperature, so with spins on Cu its temperatures may be far too high.", "The model leaves out anisotropy, which can hold a collinear order against a small gain.", "The Curie–Weiss temperature is much rougher than an ordering temperature, and can have the wrong sign where couplings compete.", "A coupling's neighbours are the number of such pairs that an atom of its first site has, on average.", "With the same couplings, quantum spins S would have mean-field and Curie–Weiss temperatures (S + 1)/S times as large as these classical ones.", "With a U the couplings and magnons may still be too strong. Classical spins order too low, which can hide that in the temperature.", "An element's sites are numbered as they come in the structure.", "The remaining notes are on the crystal's structure and ground state.", "In our tests on ten oxides and oxychlorides of divalent Cu, the gap in r²SCAN with a U missed measured ones by 0.4 eV on average, and was from 1.0 too narrow to 0.4 too wide.", "r²SCAN+U can choose the wrong magnetic order, or give one to a crystal that really has none."], "caution": "Some of these results are doubtful; see the notes after them.", "structure": {"cell": {"a": 9.475, "b": 6.396, "c": 7.856, "beta": 121.6}, "sites": [["Cu", "4e", 0.25, 0.25, 0], ["Cu", "4i", 0.0637, 0, 0.2088], ["Se", "4i", 0.3998, 0, 0.6835], ["O", "4i", 0.1527, 0, 0.0258], ["O", "4i", 0.286, 0, 0.4394], ["O", "4i", 0.2986, 0, 0.7992], ["O", "8j", 0.0213, 0.2895, 0.7471]], "relaxed_in": "r²SCAN+U (U = 3 eV on Cu)", "starting_structure": "a calculated one from the Open Quantum Materials Database"}, "values": {"neel_temperature_K": null, "mean_field_temperature_K": null, "curie_weiss_temperature_K": -45, "model_keeps_the_order": false, "magnon_bandwidth_meV": null, "mean_spins_with_what_they_induce_μB": {"Cu1": 1.0, "Cu2": 1.0}, "chief_couplings": [{"pair": "Cu2–Cu2", "distance_Å": 2.84, "neighbours": 1, "spins": "parallel", "J_meV": 7.87}, {"pair": "Cu2–Cu2", "distance_Å": 5.17, "neighbours": 2, "spins": "opposed", "J_meV": -1.14}, {"pair": "Cu2–Cu2", "distance_Å": 5.99, "neighbours": 2, "spins": "opposed", "J_meV": -0.9}, {"pair": "Cu2–Cu2", "distance_Å": 6.4, "neighbours": 2, "spins": "parallel", "J_meV": -0.61}, {"pair": "Cu2–Cu2", "distance_Å": 7.44, "neighbours": 4, "spins": "opposed", "J_meV": -0.11}, {"pair": "Cu1–Cu2", "distance_Å": 3.0, "neighbours": 2, "spins": "half opposed", "J_meV": -0.87}, {"pair": "Cu1–Cu2", "distance_Å": 3.38, "neighbours": 2, "spins": "half opposed", "J_meV": -1.91}, {"pair": "Cu1–Cu2", "distance_Å": 6.41, "neighbours": 2, "spins": "half opposed", "J_meV": -1.9}, {"pair": "Cu1–Cu1", "distance_Å": 3.2, "neighbours": 2, "spins": "opposed", "J_meV": -2.28}, {"pair": "Cu1–Cu1", "distance_Å": 4.74, "neighbours": 2, "spins": "parallel", "J_meV": -0.62}, {"pair": "Cu1–Cu1", "distance_Å": 5.72, "neighbours": 2, "spins": "opposed", "J_meV": -0.39}]}, "ground_state": {"method": "r²SCAN+U", "program": "dft", "energy_above_hull_meV_per_atom": 11, "magnetic_order": "antiferromagnetic"}, "notes_on_the_results": {"notes": ["They are fitted to E = −Σ J e·e over pairs of unit vectors, so a positive J favours parallel spins. There are 24 couplings, out to 7.4 Å, which take in those of longer bonds. Of the couplings, 13 are too small to tell from none, and taken as none. The fit has no separate term for 2 bonds within that reach. The fit misses the energies by 0.11 meV per spin, where those energies span 10 meV per spin. So large a misfit could hide weak couplings that matter, so the results are rough. One of the orders lies 0.65 meV per spin below the calculated order.", "All of one atom's couplings add up to: Cu1 +4.12, Cu2 +11.2 meV. In such a sum each counts as positive where it favours this order. In the model, parallel spins lie 9.6 meV per spin above this order, with the structure held.", "Cooled in UppASD, the model ends in a spiral or canted state, 2.0 meV per spin below this order. That gain is 33.8% of the cooled state's energy. In that state the Cu1–Cu2 pairs at 3.38 Å that are parallel in this order have a mean cosine of −0.71, and the Cu1–Cu2 pairs at 6.41 Å that are parallel in this order have a mean cosine of −0.71.", "In a classical Monte Carlo (UppASD) the cooled state orders at 20 K, against 49 K in mean field. Since that state isn't the collinear order that was calculated, neither of its temperatures is given as a value.", "The remaining notes are on the crystal's structure and ground state.", "In rougher runs, whose k-points may differ, another magnetic order has nearly the lowest one's energy, and a gap in r²SCAN+U that is about 0.4 eV narrower.", "In its magnetic order, a distortion shifts atoms by up to 0.01 Å, which is averaged out in the structure that is given."]}, "run_times": {"this_property": ["r²SCAN+U single point, 38 runs (32 atoms, 24 k-points, spin-polarised): 10 to 44 s each on 16 vCPUs (AMD EPYC), summing to 14 min.", "r²SCAN+U single point, 3 runs (16 atoms, 48 k-points, spin-polarised): 20 to 28 s each on 4 vCPUs (AMD EPYC), summing to 68 s.", "UppASD, classical Heisenberg Monte Carlo temperature scan with the model's ground state (8 spins and 58 couplings per cell, supercells of some thousands of spins): 27 s on 16 vCPUs (AMD EPYC).", "Together these used 3.9 vCPU-hours."]}}